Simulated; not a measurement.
{"formula": "C5H8N4O6", "space_group": "P-1", "property": "orbital make-up of the electronic states", "method": {"name": "r²SCAN+rVV10, with Löwdin's projections of the states", "program": "our DFT code", "known_error": "In our tests on 61 crystals, our DFT code and VASP agreed within 0.05 eV on a centre and 1 point on a share nine times in ten, but another choice of orbitals often changes a share by 10 to 60% of itself, and typically moves a centre by 0.1 eV, or by 0.3 for an early metal's d and 0.7 for a metal's p."}, "notes": ["Our DFT code projects the states on free atoms' orbitals, made orthogonal by Löwdin's method, and our own script averages over energy, so counts and shares are approximate.", "A shell's centre is the mean energy of the middle 80% of its filled states, over all its element's atoms, and its marks are the means around their 10% and 90% points. Its count includes its share of the bonds, so a formally empty shell has one too.", "What a shell has below the lowest energy that is counted, as in the 2s bands of N, O and F, is left out, so its count can be short.", "Energies are from the valence-band top, and states are counted down to −12 eV. A shell may have gaps between its marks, so its centre is a mean and needn't be a level. Weight in a distant band can pull a mark far out, and the centre too.", "The shares of the highest filled and the lowest empty state are means over any states that are degenerate with them. Those within 0.3 eV can differ, since a flatter band nearby can outweigh that state.", "The rest of the states lies in shells that aren't named, such as most elements' outer s, or in no orbital, as between the atoms.", "The remaining notes are on the crystal's structure and ground state.", "In a crystal of molecules, the gap in r²SCAN+rVV10 was typically 35 to 45% narrower than by G₀W₀ in our tests."], "values": {"filled_shells": {"C 2p": {"electrons_per_atom": 2.2, "centre_eV": -5.57, "lower_mark_eV": -9.1, "upper_mark_eV": -1.2}, "H 1s": {"electrons_per_atom": 0.5, "centre_eV": -7.01, "lower_mark_eV": -9.8, "upper_mark_eV": -4.3}, "O 2p": {"electrons_per_atom": 4.6, "centre_eV": -3.39, "lower_mark_eV": -8.1, "upper_mark_eV": -0.8}, "N 2p": {"electrons_per_atom": 3.0, "centre_eV": -5.65, "lower_mark_eV": -9.0, "upper_mark_eV": -1.1}}, "shares_within_0.3_eV_of_the_valence_band_top_percent": {"O 2p": 61, "C 2p": 20, "N 2p": 17, "the rest": 1}, "shares_within_0.3_eV_of_the_conduction_band_bottom_percent": {"C 2p": 46, "N 2p": 41, "O 2p": 9, "the rest": 3}, "shares_of_the_highest_filled_state_percent": {"C 2p": 39, "N 2p": 33, "O 2p": 27, "the rest": 1}, "shares_of_the_lowest_empty_state_percent": {"C 2p": 46, "N 2p": 42, "O 2p": 9, "the rest": 4}}, "structure": {"cell": {"a": 4.993, "b": 7.546, "c": 11.659, "alpha": 97.31, "beta": 98.15, "gamma": 106.15}, "sites": [["C", "2i", 0.013, 0.1104, 0.2131], ["C", "2i", 0.036, 0.9279, 0.1746], ["C", "2i", 0.1543, 0.1941, 0.9337], ["C", "2i", 0.3946, 0.1482, 0.3695], ["C", "2i", 0.4106, 0.9733, 0.3275], ["H", "2i", 0.189, 0.3451, 0.3446], ["H", "2i", 0.1708, 0.6852, 0.8028], ["H", "2i", 0.2291, 0.4291, 0.0385], ["H", "2i", 0.276, 0.6422, 0.1803], ["H", "2i", 0.3101, 0.8893, 0.9119], ["H", "2i", 0.4335, 0.0835, 0.629], ["H", "2i", 0.5048, 0.5404, 0.2163], ["H", "2i", 0.467, 0.7588, 0.5531], ["O", "2i", 0.0522, 0.2465, 0.5596], ["O", "2i", 0.1195, 0.3588, 0.9555], ["O", "2i", 0.1988, 0.5634, 0.416], ["O", "2i", 0.2176, 0.4996, 0.6921], ["O", "2i", 0.3223, 0.1378, 0.9955], ["O", "2i", 0.3289, 0.5268, 0.1625], ["N", "2i", 0.0244, 0.3918, 0.6109], ["N", "2i", 0.1702, 0.8156, 0.8385], ["N", "2i", 0.1984, 0.2115, 0.312], ["N", "2i", 0.2306, 0.867, 0.2313]], "relaxed_in": "r²SCAN+rVV10", "starting_structure": "a measured one from the Crystallography Open Database"}, "ground_state": {"method": "r²SCAN+rVV10", "program": "our DFT code", "energy_above_hull_meV_per_atom": 311, "magnetic_order": "none"}, "notes_on_the_results": {"notes": ["The remaining notes are on the crystal's structure and ground state.", "Its volume ends 7% smaller than in the measured structure from which it began. The calculation leaves out thermal and zero-point expansion."]}, "run_times": {"this_property": ["Our DFT code, r²SCAN+rVV10 single point with density of states (46 atoms, 72 k-points, 480-point k-mesh for the density of states): 90 s on 16 vCPUs (AMD EPYC)."]}}